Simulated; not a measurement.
{"formula": "YAgSe2", "space_group": "P-42_1m", "property": "infrared spectrum", "method": {"name": "r²SCAN, from the harmonic vibrations at Γ and the Born charges", "program": "dft", "known_error": "In our tests of r²SCAN on 200 measured infrared and Raman lines of 41 crystals, half of the frequencies were within 1.6% and nine in ten within 7%, soft ones worst, but no intensity was compared with a measurement."}, "notes": ["By symmetry, the optical modes are 3A1 + 2B1, seen in Raman spectra alone; 3B2 + 6E, seen in both Raman and infrared spectra; and A2, seen in neither.", "Only a few kinds of bond are examined in naming a mode's motion, so it may also stretch others.", "The lines are at their harmonic, transverse frequencies. Stability away from Γ wasn't calculated. Intensities are areas, averaged over directions and for a mole of the formula as it's written. A relative one has the largest as 100, and is null where symmetry forbids the line. Brackets give the direction of the field that is absorbed. Only the main shares of the kinetic energy are given.", "The remaining notes are on the crystal's structure and ground state.", "r²SCAN puts Cu's and Ag's filled d levels too high, so such a compound's gap is typically 0.6 to 1.1 eV too narrow, and can close."], "caution": "Some of these results are doubtful; see the notes after them.", "structure": {"cell": {"a": 6.781, "c": 4.281}, "sites": [["Ag", "2a", 0, 0, 0], ["Y", "2c", 0, 0.5, 0.2171], ["Se", "4e", 0.2015, 0.7015, 0.7245]], "relaxed_in": "r²SCAN", "starting_structure": "a calculated one from the Alexandria database"}, "values": {"infrared_active_lines": 9, "strongest_line_cm-1": 147, "its_intensity_km_per_mol": 379, "total_intensity_km_per_mol": 1194, "highest_polar_longitudinal_frequency_cm-1": 227, "lines": [{"frequency_cm-1": 37, "symmetry": "B1", "relative_intensity": null, "raman_active": true, "kinetic_energy": "Ag 87%"}, {"frequency_cm-1": 59, "symmetry": "E (⊥ c)", "relative_intensity": 2, "raman_active": true, "kinetic_energy": "Ag 51%, Y 25%, Se 23%"}, {"frequency_cm-1": 74, "symmetry": "A1", "relative_intensity": null, "raman_active": true, "kinetic_energy": "Y 62%, Se 38%"}, {"frequency_cm-1": 76, "symmetry": "B2 (∥ c)", "relative_intensity": 0, "raman_active": true, "kinetic_energy": "Ag 68%, Y 18%"}, {"frequency_cm-1": 79, "symmetry": "E (⊥ c)", "relative_intensity": 0, "raman_active": true, "kinetic_energy": "Ag 76%, Se 16%"}, {"frequency_cm-1": 104, "symmetry": "B1", "relative_intensity": null, "raman_active": true, "kinetic_energy": "Se 87%", "motion": "stretches Ag–Se"}, {"frequency_cm-1": 138, "symmetry": "E (⊥ c)", "relative_intensity": 31, "raman_active": true, "kinetic_energy": "Se 65%, Y 30%"}, {"frequency_cm-1": 141, "symmetry": "E (⊥ c)", "relative_intensity": 90, "raman_active": true, "kinetic_energy": "Se 67%, Ag 23%", "motion": "stretches Ag–Se"}, {"frequency_cm-1": 147, "symmetry": "B2 (∥ c)", "relative_intensity": 100, "raman_active": true, "kinetic_energy": "Y 56%, Se 43%", "motion": "stretches Y–Se"}, {"frequency_cm-1": 154, "symmetry": "A2", "relative_intensity": null, "raman_active": false, "kinetic_energy": "Se 100%", "motion": "stretches Ag–Se"}, {"frequency_cm-1": 160, "symmetry": "A1", "relative_intensity": null, "raman_active": true, "kinetic_energy": "Se 70%, Y 30%", "motion": "stretches Y–Se"}, {"frequency_cm-1": 167, "symmetry": "A1", "relative_intensity": null, "raman_active": true, "kinetic_energy": "Se 92%", "motion": "stretches Y–Se"}, {"frequency_cm-1": 168, "symmetry": "E (⊥ c)", "relative_intensity": 8, "raman_active": true, "kinetic_energy": "Y 62%, Se 27%", "motion": "stretches Y–Se"}, {"frequency_cm-1": 179, "symmetry": "E (⊥ c)", "relative_intensity": 81, "raman_active": true, "kinetic_energy": "Se 57%, Y 40%", "motion": "stretches Y–Se"}, {"frequency_cm-1": 197, "symmetry": "B2 (∥ c)", "relative_intensity": 3, "raman_active": true, "kinetic_energy": "Se 99%", "motion": "stretches Y–Se"}]}, "ground_state": {"method": "r²SCAN", "program": "dft", "energy_above_hull_meV_per_atom": 0, "magnetic_order": "none"}, "notes_on_the_results": {"notes": ["The second strongest line, at 141 cm⁻¹, is 90% as strong as the strongest, so a small error could make them change places.", "The Born charges, as means over directions and each element's atoms, are 1.02 for Ag, 4.29 for Y and −2.66 for Se. A line's dipole needn't follow from the mean Born charges, since their principal values run from −3.53 to −1.83 for Se."]}, "run_times": {"this_property": ["r²SCAN DFPT Γ-point phonons, permittivity and Born charges with their ground state (8 atoms, 128 k-points, further k-points of its own for the field's response): 60 s on 16 vCPUs (Intel Xeon)."]}}